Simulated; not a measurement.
{"formula": "FeBO3", "space_group": "P6_3/mmc", "property": "magnetic ground state among collinear orders", "method": {"name": "r²SCAN+U (U = 2.5 eV on Fe)", "program": "dft", "known_error": "On oxides and halides with a U in our tests, it told rightly whether a magnet has a net moment or is an antiferromagnet in 158 of 184, missed measured ordered moments by 0.3 μB on average, and gave an order to 10 of 11 that really have none. Its competing phases and elements may have used any of our builds. Put on one zero, their energies agreed within 0.13 meV per atom in nine of ten, but about one magnetic run in fifty ended in another state."}, "notes": ["The moments are spins alone, and a site's is that within a sphere whose radius is about 0.4 of its atom's shortest bond.", "In our tests on oxides, the gap in r²SCAN with a U missed measured ones by 0.5 eV on average, and was about as often too wide as too narrow."], "caution": "Some of these results are doubtful; see the notes after them.", "values": {"magnetic_order": "antiferromagnetic", "kind_of_order_is_decided_in_this_method": true, "net_moment_μB_per_formula_unit": 0.0, "site_moments_μB": {"Fe": [4.04, -4.04]}, "list_of_orders": [{"order": "the ground state's order (spins opposed in all of the Fe–Fe pairs at 2.71 Å and 2/3 at 4.96 Å)", "energy_meV_per_magnetic_atom": -31}, {"order": "spins opposed in half of the Fe–Fe pairs at 2.71 Å and 2/3 at 4.96 Å", "energy_meV_per_magnetic_atom": -27}, {"order": "spins opposed in none of the Fe–Fe pairs at 2.71 Å and 2/3 at 4.96 Å", "energy_meV_per_magnetic_atom": -20}, {"order": "spins opposed in all of the Fe–Fe pairs at 2.71 Å and none at 4.96 Å", "energy_meV_per_magnetic_atom": -14.4}, {"order": "parallel spins", "energy_meV_per_magnetic_atom": 0}]}, "structure": {"cell": {"a": 4.96, "c": 5.406}, "sites": [["Fe", "2a", 0, 0, 0], ["B", "2c", "1/3", "2/3", 0.25], ["O", "6h", 0.1737, 0.3474, 0.25]], "relaxed_in": "r²SCAN+U (U = 2.5 eV on Fe)", "starting_structure": "a calculated one from the Alexandria database"}, "ground_state": {"method": "r²SCAN+U", "program": "dft", "energy_above_hull_meV_per_atom": 148}, "notes_on_the_results": {"notes": ["By their coarse meshes of k-points, the list's energies can be several meV off.", "The crystal lies 148 meV per atom above another structure of this formula, a measured one (COD 1511131) in space group R-3c.", "Spins are opposed in all of the Fe–Fe pairs at 2.70 Å. The spins form alternating (102) layers, 2.3 Å apart.", "This is the lowest state found from seven collinear starts. The list's distances and energies, per Fe, are from rougher runs with fewer k-points, on the structure relaxed from parallel spins. With the two compared states relaxed and with the full k-points, this state lies 31 meV per Fe below parallel spins. The list leaves out further states, from −8.9 up.", "By our own fit to the orders' energies, the couplings compete. So a non-collinear order, which this search leaves out, is likely to be lower."]}}